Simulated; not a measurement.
{"formula": "Ti3NiPt2", "space_group": "Cmmm", "property": "a calculation that gave no result", "of": {"calculation": "magnetocrystalline anisotropy", "settings": {"functional": "r2SCAN", "self-consistent": false}}, "method": {"name": "magnetocrystalline anisotropy, for the crystal as relaxed in r²SCAN", "program": "dft"}, "notes": ["The remaining notes are on the crystal's structure and ground state.", "r²SCAN can give a metal moments that are too large, or that the real one lacks, and can choose the wrong order."], "structure": {"cell": {"a": 3.927, "b": 11.779, "c": 3.809}, "sites": [["Ti", "2a", 0, 0, 0], ["Ti", "4i", 0, 0.3378, 0], ["Ni", "2c", 0.5, 0, 0.5], ["Pt", "4j", 0, 0.1631, 0.5]], "relaxed_in": "r²SCAN", "starting_structure": "a calculated one from the Alexandria database"}, "ground_state": {"method": "r²SCAN", "program": "dft", "energy_above_hull_meV_per_atom": 47, "magnetic_order": "antiferromagnetic"}, "notes_on_the_results": {"notes": ["The anisotropy is not settled, since the spins' response to spin–orbit coupling could not be solved."]}, "run_times": {"this_calculation": ["r²SCAN single point with force-theorem magnetic anisotropy, stopped by an error (12 atoms, 300 k-points, spin-polarised): 45 s on 16 vCPUs (AMD EPYC)."]}}